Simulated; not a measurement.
{"formula": "AgIn2GaSn", "space_group": "P4/nmm", "property": "Bader charges", "method": {"name": "r²SCAN, with Bader's analysis of the density", "program": "our DFT code", "known_error": "In our tests on over 100 crystals, our DFT code's and VASP's mean charges of an element differed by 0.01 e in the median, and by about 0.3 e at most, in perchlorates, where our DFT code's match a calculation with all the electrons."}, "notes": ["Sites are numbered by element in the order of the structure's list, and are given only where an element's atoms differ by 0.05 e or more.", "A Bader charge is not an oxidation state: in a salt it's usually smaller, and in an alloy it also counts how the atoms share the space.", "Our own script averages the atoms' charges, and gives any maximum of the density on a bond between two like atoms of a non-metal or metalloid to those atoms.", "Electrons between the atoms, as in an electride, count as an atom's unless the density has a maximum there.", "The values leave out spin–orbit coupling.", "The remaining notes are on the crystal's structure and ground state.", "r²SCAN puts grey tin, the reference for Sn, about 0.1 eV per atom too far below white tin, the metal (against the real difference in Mehl et al., arXiv:2010.07168). So a metal's formation energy can be about 0.1 eV too high for each Sn atom, as our fit to measured intermetallics also finds, with a wide scatter. That changes its energy above the hull only where elemental Sn is a competing phase."], "values": {"mean_charges_e": {"Ag": -0.26, "In": 0.18, "Ga": -0.02, "Sn": -0.08}, "charges_of_unlike_sites_e": {"In1": 0.13, "In2": 0.23}, "mean_basin_volumes_Å3": {"Ag": 21.8, "In": 23.6, "Ga": 20.2, "Sn": 26.8}}, "structure": {"origin_choice": 2, "cell": {"a": 3.934, "c": 14.995}, "sites": [["Ag", "2c", 0.25, 0.25, 0.4449], ["In", "2c", 0.25, 0.25, 0.2508], ["In", "2c", 0.25, 0.25, 0.6312], ["Ga", "2a", 0.75, 0.25, 0], ["Sn", "2c", 0.25, 0.25, 0.8459]], "relaxed_in": "r²SCAN", "starting_structure": "a calculated one from the Alexandria database"}, "ground_state": {"method": "r²SCAN", "program": "our DFT code", "energy_above_hull_meV_per_atom": 137, "magnetic_order": "none"}, "run_times": {"this_property": ["Our DFT code, r²SCAN single point with Bader charges (10 atoms, 392 k-points): 66 s on 4 vCPUs (Intel Xeon)."]}}